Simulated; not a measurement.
{"series": "SiH2F* → SiH2* + F*, on the clean faces of conductors", "what_changes": "the face", "about": "These values are gathered from the members' own records, and the series may have further members that aren't given here. A pair of members is compared in the methods that have both. The methods disagree on it if two put it in opposite orders, each by more than any stated margin, and it's otherwise too close to tell if one is within that margin. Signs are counted likewise. A percentage is null where the mean size is within the margin. Agreement between methods doesn't show that they're right.", "quantities": [{"quantity": "the reaction's energy, in eV", "methods_and_checks": ["Plane-wave PAW DFT. rev-vdW-DF2 made the structures and vibrations, from starts that learned potentials proposed, and r²SCAN+rVV10, optB88-vdW and RPBE are single points on those structures. optB88-vdW is close kin to rev-vdW-DF2, so their agreement shows little, and RPBE has no dispersion, so it binds large fragments too weakly. A star marks what is adsorbed. Each fragment is alone in its cell on a clean face, where a film that grows is crowded and rough. Energies are electronic, with no zero-point energy unless they say so. Against 9 binding energies of H, O and small molecules on Ru, Rh and Ir, derived from measurements, the mean absolute error was 0.33 eV (29% of the mean size) in rev-vdW-DF2, 0.49 (43%) in r²SCAN+rVV10, 0.33 (29%) in optB88-vdW and 0.29 (25%) in RPBE. In rev-vdW-DF2, all of them were too strong. RPBE's error is mostly that of NH₃ and two alkanes, which it binds too weakly or not at all. In rev-vdW-DF2, 7 differences between them of over 0.2 eV (0.61 on average) were 25% off, and 100% had the right sign. So rev-vdW-DF2 missed our pass mark (0.2 eV and 25%, with differences under 50% off and 85% right in sign). Trends between faces are barely tested. No measured case had a halogen, a precursor or a large ligand, or was on Mo or a compound."], "members": [{"member": "C49-TiSi₂(021)", "rev-vdW-DF2": 0.08, "r²SCAN+rVV10": -0.03, "optB88-vdW": 0.15, "RPBE": 0.22}, {"member": "C54-TiSi₂(111)", "rev-vdW-DF2": 0.09, "r²SCAN+rVV10": 0.12, "optB88-vdW": 0.08, "RPBE": -0.06}, {"member": "C54-TiSi₂(131)", "rev-vdW-DF2": -0.58, "r²SCAN+rVV10": -0.56, "optB88-vdW": -0.62, "RPBE": -0.58}, {"member": "CoSi(100)", "rev-vdW-DF2": 0.34, "r²SCAN+rVV10": 0.3, "optB88-vdW": 0.34, "RPBE": 0.34}, {"member": "CoSi₂(110)", "rev-vdW-DF2": 0.22, "r²SCAN+rVV10": 0.17, "optB88-vdW": 0.29, "RPBE": 0.27}, {"member": "CoSi₂(111)", "rev-vdW-DF2": 0.12, "r²SCAN+rVV10": 0.01, "optB88-vdW": 0.15, "RPBE": 0.15}, {"member": "CsCl-type RuSi(110)", "rev-vdW-DF2": 0.89, "r²SCAN+rVV10": 1.05, "optB88-vdW": 0.73, "RPBE": 0.84}, {"member": "HfSi(210)", "rev-vdW-DF2": -0.4, "r²SCAN+rVV10": -0.33, "optB88-vdW": -0.48, "RPBE": -0.44}, {"member": "Ir(111)", "rev-vdW-DF2": 0.89, "r²SCAN+rVV10": 0.84, "optB88-vdW": 0.97, "RPBE": 0.99}, {"member": "Ir(211)", "note": "SiH2F* has a pose 0.61 eV lower in rev-vdW-DF2 that counts as broken, though its Si–H distance is only 2.14 Å, so its energy depends on where a bond is taken to end.", "rev-vdW-DF2": 0.26, "r²SCAN+rVV10": 0.19, "optB88-vdW": 0.32, "RPBE": 0.35}, {"member": "IrSi(011)", "rev-vdW-DF2": -0.31, "r²SCAN+rVV10": -0.37, "optB88-vdW": -0.33, "RPBE": -0.29}, {"member": "MnP-type RhSi(011)", "rev-vdW-DF2": -0.22, "r²SCAN+rVV10": -0.22, "optB88-vdW": -0.27, "RPBE": -0.22}, {"member": "Mo(110)", "rev-vdW-DF2": 0.15, "r²SCAN+rVV10": 0.1, "optB88-vdW": 0.09, "RPBE": 0.28}, {"member": "Mo(111)", "rev-vdW-DF2": -0.15, "r²SCAN+rVV10": -0.08, "optB88-vdW": -0.17, "RPBE": -0.29}, {"member": "Mo(321)", "rev-vdW-DF2": -0.35, "r²SCAN+rVV10": -0.42, "optB88-vdW": -0.37, "RPBE": -0.35}, {"member": "Mo₃Si(110)", "rev-vdW-DF2": 0.04, "r²SCAN+rVV10": 0.04, "optB88-vdW": 0.06, "RPBE": 0.05}, {"member": "Mo₅Si₃(110)", "rev-vdW-DF2": 0.58, "r²SCAN+rVV10": 0.63, "optB88-vdW": 0.56, "RPBE": 0.57}, {"member": "NbSi₂(10-12)", "rev-vdW-DF2": -0.14, "r²SCAN+rVV10": -0.15, "optB88-vdW": 0.0, "RPBE": -0.07}, {"member": "NiSi(010)", "rev-vdW-DF2": -0.56, "optB88-vdW": -0.64, "RPBE": -0.55}, {"member": "NiSi(111)", "rev-vdW-DF2": -0.5, "r²SCAN+rVV10": -0.63, "optB88-vdW": -0.46, "RPBE": -0.46}, {"member": "NiSi₂(111)", "rev-vdW-DF2": -0.1, "r²SCAN+rVV10": -0.16, "optB88-vdW": -0.03, "RPBE": -0.04}, {"member": "Pt(111)", "rev-vdW-DF2": 1.37, "r²SCAN+rVV10": 1.3, "optB88-vdW": 1.46, "RPBE": 1.47}, {"member": "PtSi(011)", "rev-vdW-DF2": -0.36, "r²SCAN+rVV10": -0.5, "optB88-vdW": -0.29, "RPBE": -0.19}, {"member": "Rh(211)", "rev-vdW-DF2": 0.47, "r²SCAN+rVV10": 0.42, "optB88-vdW": 0.55, "RPBE": 0.63}, {"member": "Ru(0001)", "rev-vdW-DF2": 1.09, "r²SCAN+rVV10": 1.11, "optB88-vdW": 1.03, "RPBE": 1.19}, {"member": "TaSi₂(10-12)", "rev-vdW-DF2": -0.08, "r²SCAN+rVV10": -0.04, "optB88-vdW": 0.03, "RPBE": -0.1}, {"member": "Ti₅Si₃(0001)", "note": "SiH2F* has no spin in r²SCAN+rVV10, which would make the slab a stronger magnet. Its energy includes rev-vdW-DF2's change with spin less the clean slab's, of -0.01 eV. SiH2F* had the program's warning on its electronic state: unconfirmed state. F* has no spin in r²SCAN+rVV10, which would make the slab a stronger magnet. Its energy includes rev-vdW-DF2's change with spin less the clean slab's, of -0.04 eV. F* had the program's warning on its electronic state: changed order, unconfirmed state. SiH2* has no spin in r²SCAN+rVV10, which would make the slab a stronger magnet. Its energy includes rev-vdW-DF2's change with spin less the clean slab's, of -0.01 eV. SiH2* had the program's warning on its electronic state: unconfirmed state.", "rev-vdW-DF2": -0.76, "r²SCAN+rVV10": -0.79, "optB88-vdW": -0.77, "RPBE": -0.46}, {"member": "W(110)", "rev-vdW-DF2": 0.27, "r²SCAN+rVV10": 0.27, "optB88-vdW": 0.23, "RPBE": 0.38}, {"member": "ZrSi₂(021)", "rev-vdW-DF2": -0.16, "r²SCAN+rVV10": -0.25, "optB88-vdW": -0.08, "RPBE": -0.04}, {"member": "hexagonal MoSi₂(10-11)", "note": "SiH2F* moves an atom of the slab by 0.94 Å, so it doesn't simply lie on the face as that was cut. SiH2F* has a pose 0.16 eV lower in rev-vdW-DF2 that counts as broken, though its Si–H distance is only 2.20 Å, so its energy depends on where a bond is taken to end.", "rev-vdW-DF2": -0.18, "r²SCAN+rVV10": -0.2, "optB88-vdW": -0.14, "RPBE": -0.27}, {"member": "tetragonal MoSi₂(110)", "rev-vdW-DF2": 0.13, "r²SCAN+rVV10": 0.08, "optB88-vdW": 0.15, "RPBE": 0.2}, {"member": "tetragonal MoSi₂(112)", "rev-vdW-DF2": -0.45, "r²SCAN+rVV10": -0.56, "optB88-vdW": -0.38, "RPBE": -0.3}, {"member": "tetragonal WSi₂(112)", "rev-vdW-DF2": -0.52, "r²SCAN+rVV10": -0.66, "optB88-vdW": -0.44, "RPBE": -0.36}, {"member": "δ-Ni₂Si(100)", "rev-vdW-DF2": 0.95, "r²SCAN+rVV10": 1.09, "optB88-vdW": 0.87, "RPBE": 0.95}]}, {"quantity": "the barrier, as the rise from the reactants to the highest of them, the top and the products, in eV", "methods_and_checks": ["Plane-wave PAW DFT. rev-vdW-DF2 made the structures and vibrations, from starts that learned potentials proposed, and r²SCAN+rVV10, optB88-vdW and RPBE are single points on those structures. optB88-vdW is close kin to rev-vdW-DF2, so their agreement shows little, and RPBE has no dispersion, so it binds large fragments too weakly. A star marks what is adsorbed. Each fragment is alone in its cell on a clean face, where a film that grows is crowded and rough. Energies are electronic, with no zero-point energy unless they say so. Against 15 barriers of small molecules on Ru, Rh, Ir and NiAl, derived from measurements (three are those of functionals that match molecular beams, one of them RPBE), the mean absolute error was 0.41 eV (46% of the mean size) in rev-vdW-DF2, 0.50 (55%) in r²SCAN+rVV10, 0.35 (39%) in optB88-vdW and 0.16 (18%) in RPBE. On average rev-vdW-DF2 put the 7 from the gas 0.56 eV (77%) too low, the 5 splittings on the surface 0.29 eV (31%) too low and the 3 recombinations 0.28 eV (22%) too high. In rev-vdW-DF2, 29 differences between them of over 0.2 eV (0.87 on average) were 58% off, and 86% had the right sign. So rev-vdW-DF2 missed our pass mark (0.2 eV and 25%, with differences under 50% off and 85% right in sign). RPBE met it. Trends between faces are barely tested. No measured case had a halogen, a precursor or a large ligand, or was on Mo or a silicide."], "members": [{"member": "C49-TiSi₂(021)", "rev-vdW-DF2": 0.74, "r²SCAN+rVV10": 0.87, "optB88-vdW": 0.85, "RPBE": 0.87}, {"member": "C54-TiSi₂(111)", "rev-vdW-DF2": 0.3, "r²SCAN+rVV10": 0.4, "optB88-vdW": 0.31, "RPBE": 0.23}, {"member": "C54-TiSi₂(131)", "rev-vdW-DF2": 0.06, "r²SCAN+rVV10": 0.09, "optB88-vdW": 0.03, "RPBE": 0.11}, {"member": "CoSi(100)", "rev-vdW-DF2": 0.5, "r²SCAN+rVV10": 0.54, "optB88-vdW": 0.51, "RPBE": 0.57}, {"member": "CoSi₂(110)", "rev-vdW-DF2": 0.79, "r²SCAN+rVV10": 0.9, "optB88-vdW": 0.76, "RPBE": 0.91}, {"member": "CoSi₂(111)", "rev-vdW-DF2": 0.39, "r²SCAN+rVV10": 0.37, "optB88-vdW": 0.43, "RPBE": 0.46}, {"member": "CsCl-type RuSi(110)", "rev-vdW-DF2": 0.89, "r²SCAN+rVV10": 1.05, "optB88-vdW": 0.83, "RPBE": 0.96}, {"member": "HfSi(210)", "rev-vdW-DF2": 0.29, "r²SCAN+rVV10": 0.43, "optB88-vdW": 0.22, "RPBE": 0.33}, {"member": "Ir(211)", "note": "SiH2F* has a pose 0.61 eV lower in rev-vdW-DF2 that counts as broken, though its Si–H distance is only 2.14 Å, so its energy depends on where a bond is taken to end.", "rev-vdW-DF2": 0.84, "r²SCAN+rVV10": 0.86, "optB88-vdW": 0.89, "RPBE": 0.9}, {"member": "IrSi(011)", "note": "On a rigid slab the saddle has no imaginary mode, so its lowest one is left out of the rates.", "rev-vdW-DF2": 0.32, "r²SCAN+rVV10": 0.36, "optB88-vdW": 0.3, "RPBE": 0.43}, {"member": "MnP-type RhSi(011)", "rev-vdW-DF2": 0.21, "r²SCAN+rVV10": 0.24, "optB88-vdW": 0.19, "RPBE": 0.29}, {"member": "Mo(110)", "rev-vdW-DF2": 0.77, "r²SCAN+rVV10": 0.86, "optB88-vdW": 0.71, "RPBE": 0.83}, {"member": "Mo(111)", "rev-vdW-DF2": 0.41, "r²SCAN+rVV10": 0.49, "optB88-vdW": 0.41, "RPBE": 0.35}, {"member": "Mo(321)", "rev-vdW-DF2": 0.67, "r²SCAN+rVV10": 0.77, "optB88-vdW": 0.63, "RPBE": 0.71}, {"member": "Mo₃Si(110)", "rev-vdW-DF2": 0.36, "r²SCAN+rVV10": 0.36, "optB88-vdW": 0.4, "RPBE": 0.43}, {"member": "Mo₅Si₃(110)", "rev-vdW-DF2": 1.14, "r²SCAN+rVV10": 1.22, "optB88-vdW": 1.17, "RPBE": 1.28}, {"member": "NbSi₂(10-12)", "note": "The top moves an atom of the slab by 1.2 Å, so it doesn't simply lie on the face as that was cut.", "rev-vdW-DF2": 0.29, "r²SCAN+rVV10": 0.41, "optB88-vdW": 0.31, "RPBE": 0.41}, {"member": "NiSi(010)", "rev-vdW-DF2": 0.29, "r²SCAN+rVV10": 0.35, "optB88-vdW": 0.24, "RPBE": 0.37}, {"member": "NiSi(111)", "rev-vdW-DF2": 0.56, "r²SCAN+rVV10": 0.54, "optB88-vdW": 0.63, "RPBE": 0.72}, {"member": "NiSi₂(111)", "rev-vdW-DF2": 0.77, "r²SCAN+rVV10": 0.87, "optB88-vdW": 0.85, "RPBE": 0.91}, {"member": "Pt(111)", "note": "On the lowest proposed path DFT couldn't converge this step's saddle, so the barrier is only an estimate, which may be too high or too low. Further bonds part past its top.", "rev-vdW-DF2": 1.37, "r²SCAN+rVV10": 1.3, "optB88-vdW": 1.46, "RPBE": 1.47}, {"member": "PtSi(011)", "rev-vdW-DF2": 0.55, "r²SCAN+rVV10": 0.63, "optB88-vdW": 0.6, "RPBE": 0.85}, {"member": "Rh(211)", "note": "On the lowest proposed path DFT couldn't converge this step's saddle, so the barrier is only an estimate, which may be too high or too low. ", "r²SCAN+rVV10": 1.21, "optB88-vdW": 1.17, "RPBE": 1.21}, {"member": "Ru(0001)", "rev-vdW-DF2": 1.44, "r²SCAN+rVV10": 1.59, "optB88-vdW": 1.36, "RPBE": 1.51}, {"member": "TaSi₂(10-12)", "note": "The top moves an atom of the slab by 1.2 Å, so it doesn't simply lie on the face as that was cut.", "rev-vdW-DF2": 0.24, "r²SCAN+rVV10": 0.35, "optB88-vdW": 0.27, "RPBE": 0.36}, {"member": "Ti₅Si₃(0001)", "note": "SiH2F* has no spin in r²SCAN+rVV10, which would make the slab a stronger magnet. Its energy includes rev-vdW-DF2's change with spin less the clean slab's, of -0.01 eV. SiH2F* had the program's warning on its electronic state: unconfirmed state. F* has no spin in r²SCAN+rVV10, which would make the slab a stronger magnet. Its energy includes rev-vdW-DF2's change with spin less the clean slab's, of -0.04 eV. F* had the program's warning on its electronic state: changed order, unconfirmed state. SiH2* has no spin in r²SCAN+rVV10, which would make the slab a stronger magnet. Its energy includes rev-vdW-DF2's change with spin less the clean slab's, of -0.01 eV. SiH2* had the program's warning on its electronic state: unconfirmed state. The top has no spin in r²SCAN+rVV10, which would make the slab a stronger magnet. Its energy includes rev-vdW-DF2's change with spin less the clean slab's, of -0.01 eV. The top had the program's warning on its electronic state: unconfirmed state. ", "rev-vdW-DF2": 0.42, "r²SCAN+rVV10": 0.5, "optB88-vdW": 0.4, "RPBE": 0.46}, {"member": "W(110)", "rev-vdW-DF2": 0.71, "r²SCAN+rVV10": 0.8, "optB88-vdW": 0.66, "RPBE": 0.77}, {"member": "ZrSi₂(021)", "rev-vdW-DF2": 0.72, "r²SCAN+rVV10": 0.81, "optB88-vdW": 0.76, "RPBE": 0.91}, {"member": "hexagonal MoSi₂(10-11)", "note": "Further bonds part past its top. SiH2F* moves an atom of the slab by 0.94 Å, so it doesn't simply lie on the face as that was cut. SiH2F* has a pose 0.16 eV lower in rev-vdW-DF2 that counts as broken, though its Si–H distance is only 2.20 Å, so its energy depends on where a bond is taken to end. The top moves an atom of the slab by 1.0 Å, so it doesn't simply lie on the face as that was cut.", "rev-vdW-DF2": 0.05, "r²SCAN+rVV10": 0.05, "optB88-vdW": 0.07, "RPBE": 0.09}, {"member": "tetragonal MoSi₂(110)", "rev-vdW-DF2": 0.89, "r²SCAN+rVV10": 1.02, "optB88-vdW": 0.8, "RPBE": 0.89}, {"member": "tetragonal MoSi₂(112)", "r²SCAN+rVV10": 0.77, "optB88-vdW": 0.74, "RPBE": 0.9}, {"member": "tetragonal WSi₂(112)", "r²SCAN+rVV10": 0.77, "optB88-vdW": 0.75, "RPBE": 0.91}, {"member": "δ-Ni₂Si(100)", "rev-vdW-DF2": 1.24, "r²SCAN+rVV10": 1.38, "optB88-vdW": 1.18, "RPBE": 1.32}]}]}